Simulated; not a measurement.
{"formula": "KSi2P3", "space_group": "C2/c", "property": "point defect", "of": {"defect": "S on P's site", "site": ["P", "8f", 0.1719, 0.0624, 0.9364]}, "method": {"name": "HSE06 supercell at one k-point, with the atoms held where r²SCAN left them after a search in PBEsol, and corrected for its size", "program": "VASP 6.6.1, with our DFT code for the band gap and the permittivities, and pydefect 0.10.1 for the correction", "known_error": "Twenty donors' levels were 0.13 eV from measured ones on average, but the eight deeper than 0.1 eV were 0.3 off and the worst 1.2."}, "notes": ["Only the nearest neighbours are listed, so longer bonds may be left out.", "A shallow level's depth isn't the hybrid's own, since the model takes its mass and permittivity from the study in r²SCAN.", "The remaining notes are on the crystal's structure and ground state.", "The gap in r²SCAN is typically 20 to 30% too narrow, by our tests."], "caution": "Some of these results are doubtful; see the notes after them.", "structure": {"cell": {"a": 10.17, "b": 10.169, "c": 21.15, "beta": 96.91}, "sites": [["K", "8f", 0.0791, 0.1877, 0.0678], ["K", "8f", 0.1703, 0.4371, 0.432], ["Si", "4e", 0, 0.0605, 0.25], ["Si", "4e", 0, 0.5643, 0.25], ["Si", "8f", 0.0311, 0.1876, 0.874], ["Si", "8f", 0.2191, 0.4376, 0.6265], ["Si", "8f", 0.2481, 0.1876, 0.75], ["P", "8f", 0.0786, 0.3129, 0.5637], ["P", "8f", 0.1019, 0.4306, 0.185], ["P", "8f", 0.1155, 0.0554, 0.6838], ["P", "8f", 0.1345, 0.1942, 0.3151], ["P", "8f", 0.1487, 0.3197, 0.8162], ["P", "8f", 0.1719, 0.0624, 0.9364]], "relaxed_in": "r²SCAN", "starting_structure": "a measured one from the Crystallography Open Database"}, "values": {"host_band_gap_eV": 1.68, "stable_charges": [1, 0], "further_charges_may_be_stable": true, "transition_levels": [{"charges": "+1/0", "above_valence_band_eV": 1.64, "below_conduction_band_eV": 0.04, "kind": "shallow donor"}]}, "ground_state": {"method": "r²SCAN", "program": "our DFT code", "energy_above_hull_meV_per_atom": 0, "magnetic_order": "none"}, "notes_on_the_results": {"notes": ["Charges from +1 to −1 were calculated, in a supercell of 96 atoms whose images lie 10.2 Å apart. There, at one mean-value k-point, away from Γ, VASP relaxed eleven defect structures with PBEsol, and then, with r²SCAN, the best at each charge that the defect held. A relaxation stops, often at its first step in the second functional, once it is predicted to gain under 4 meV more in the first or 8 meV in the second, and that gain is counted. One that runs out of steps may have up to 50 meV left. The size correction (after Kumagai and Oba) uses a static permittivity of 8.9 to 11.3 by axis. Of three sites it is on the one that is lowest at a charge of +1, by 0.82 and 0.84 eV in PBEsol. Its other charges were started only there, and on another site its levels may differ. Of the six sites that P has, only three were calculated.", "VASP then ran HSE06 on two of the defect's structures and on the perfect cell, with the atoms held. Those are the states that were stable in r²SCAN or might become so, and the hybrid hasn't tested any other charge. The valence-band top is the perfect cell's highest level, moved by r²SCAN's step from its k-point to the true top, and the gap of 1.7 eV is HSE06's by our DFT code.", "As the Fermi level rises through the gap, the defect's charge goes from +1 to 0. (+1/0) is shallow: no deeper state of its electron was found, and a hydrogen-like model with a calculated band mass of 0.34 free-electron masses binds it by roughly 0.043 eV. No negative state was found to be stable in the gap.", "Counting from the valence-band top, the study from r²SCAN's energies, in the same gap, has (+1/0) shallow, about 0.043 eV from the conduction-band bottom by a hydrogen-like model.", "At a charge of +1, it has 2 Si at 2.23 Å, where P had 2 Si at 2.23 Å.", "In HSE06 some of the charge is in a band at a charge of 0, so that state is left out.", "At a charge of −1 the extra electrons spread widely from each of the search's usual starting structures that settled in PBEsol, whose conduction band lies too low. So three distorted starting structures were relaxed again at a k-point where that band lies 0.69 eV higher. None gave a settled structure with those electrons localised in the gap. A DX centre isn't ruled out.", "These further numbers aren't settled. A state at a charge of 0 isn't counted, since some of the charge is in a band. If it is counted, then by HSE06's own states, at +1 and 0, (+1/0) lies 0.03 eV inside the conduction band. The energy of so spread an electron depends on the cell. At its one k-point, the perfect crystal's lowest empty level lies 0.39 eV above the conduction-band bottom, and the electron gains up to 0.06 eV by exchange with itself."]}, "run_times": {"this_property": ["Our DFT code, r²SCAN single point (48 atoms, 15 k-points): 9 s on 16 vCPUs (AMD EPYC).", "Our DFT code, HSE06 single point with band energies (48 atoms, 9 k-points, bands at 1 k-point): 3.2 min on 32 vCPUs (Intel Xeon).", "Our DFT code, r²SCAN single point with band energies (48 atoms, 18 k-points, bands at 4 k-points): 28 s on 4 vCPUs (Intel Xeon 6975P-C).", "Our DFT code, r²SCAN DFPT Γ-point phonons, permittivity and Born charges with their ground state (48 atoms, 24 k-points, further k-points of its own for the field's response): 5.1 min on 16 vCPUs (AMD EPYC).", "pydefect, finite-size charge corrections, 11 runs: 2 to 3 s each on 4 vCPUs, summing to 24 s.", "Its runs, timed or not, include those on the perfect crystal, and the semilocal search for the defect's structures."]}}